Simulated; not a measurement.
{"defect": "Cl in place of C", "place": "0.8 Å inside the electrode from interface 1", "stack": "monoclinic HfO₂(001) between Ti₃AlC(001) electrodes", "series": ["The electrode's outermost C site at interface 1, in a stack of monoclinic HfO₂(001) between Ti₃AlC(001) electrodes, by what takes it", "Cl in place of C, in a stack of monoclinic HfO₂(001) between Ti₃AlC(001) electrodes, by its depth"], "model": "The clean cell has 276 atoms and an area of 132 Å², with sides of 11.5 and 11.6 Å. It repeats the electrode and the oxide with no vacuum, so it's a shorted capacitor with two interfaces, whose outer planes of metal are 18.8 Å apart. The electrode is 5 atomic planes of cubic antiperovskite Ti₃AlC(001), ending in its planes of Ti and Al, as a stand-in for TiAlC. It's strained by −1.7% and −3.0% in the plane, to fit the oxide, which has r²SCAN's lattice. The oxide has its exact formula, with no further oxygen for the electrode. From interface 1 to 2, its planes of 10 cations have 10, 20, 20, 20, 20, 20 and 10 O atoms before, between and after them. The learned potential PET-MAD annealed its faces from 2200 K, with springs that kept the electrode whole and the layers from mixing. r²SCAN took the lowest of 2 such stacks, tried 14 local disturbances on it (none of the last round lowered it by over 0.06 eV), and relaxed its atoms and period. It is one model, and a real interface has many structures.", "method": "Plane-wave PAW DFT, with waves that fade out about a cutoff of 510 eV and end at 561, a shifted 2×2×1 k-mesh and 0.2 eV of Gaussian smearing, extrapolated to none. The meta-GGA r²SCAN relaxed all the atoms. The screened hybrid HSE06, the meta-GGA LAK and the GGA PBEsol are single points on its structures. Each functional's last run had a search for lower electronic states, and a free spin unless a note says otherwise. A hybrid gives the oxide the widest gap of these, and is the least suited to the metal. The learned potential PET-MAD relaxed 11 starts at this site. r²SCAN relaxed 1 of the resulting forms. Before r²SCAN's lowest form was chosen, another learned potential relaxed 64 distortions of the best so far, and r²SCAN relaxed 3 of the new forms that it gave. The lattice is the clean stack's. Every formation energy includes r²SCAN's step to a 4×4×1 mesh, which is −0.02 eV. The oxide's band edges are its bulk's in the same functional, lined up by the potential at its inner atoms. The cell is neutral, so any charge on the defect comes from the electrodes, whose Fermi level sets it. Every value is for this cell's 7.5 × 10¹³ defects per cm², with no correction to a lone defect. Inside the oxide that density favours smaller charges, lowers a positive defect's levels and raises a negative one's. No value has vibrations or temperature.", "known_errors": "Against 10 measured barriers for electrons, in stacks with stoichiometric interfaces, HSE06 was 1.34 eV off on average (42% of their size), mostly too low. That failed our check, as it did no better between like cases than predicting no change. Against 8 measured barriers for electrons, in stacks with oxidised interfaces, HSE06 was 0.80 eV off on average (25% of their size), mostly too low. That failed our check, as it did no better between like cases than predicting no change. A defect's shift of the barrier had the measured sign in 9 of 9 cases in HSE06, as a median over sites, though 7 of those medians were under 0.1 eV. No formation energy or size of a shift was checked. Where this model's barriers differ from a real gate's, a defect inside the oxide can take another charge there, and its energy differs by about its charge times that. In r²SCAN, doubling the cell's area (at one k-point) lowered the formation energies of charged defects inside the oxide by 0.07 to 0.21 eV in HfO₂ (four cases, averaging 3.5% of their mean size) and by 0.4 to 0.5 eV in SiO₂ (three, 23%). It moved two in amorphous Al₂O₃ by −0.1 and +0.7 eV, the second of which had rebuilt the small cell's glass, and two at an interface by up to 0.06 eV. A harder search, from other random starts, agreed within 0.02 eV in 22 of 23 sampled cases, and lowered one O vacancy in a glass by 1.4 eV (23%). Both used only PET-MAD. Further starts from another learned potential lowered 5 of 50 cases by over 0.1 eV, by a median of 0.4 eV (19%) and up to 4.8, and the method says whether this case had those. No search annealed, so a lower form can still be missed, above all in a glass.", "notes": ["In r²SCAN the bonding also changed over 5 Å from the defect (Hf111–O135), which is particular to this model, and the bands' shifts include that dipole.", "In HSE06 and PBEsol the oxide's inner atoms hold a little charge at the Fermi level, in the tails of the electrode's states or in states of their own.", "With a free spin HSE06 makes a false magnet of this electrode (0.12 μB on its average atom), so its values here have no spin.", "In LAK and r²SCAN the spins of far atoms differ from the clean stack's, which adds noise to that energy.", "In LAK, r²SCAN and PBEsol the program warned that some Bader basins are unstable, as they can be in a metal, so those atoms' charges are less sure."], "conventions": "A formation energy exchanges atoms with Cl₂ molecules and graphite. A solid element has its r²SCAN structure and no spin. Edges and peaks count from the Fermi level, and the near atoms' places from the defect, with z rising through the oxide from interface 1 to 2. The barrier runs from the Fermi level to the oxide's conduction edge. The bands' shift fades towards a far electrode because the two are shorted. The barrier's shift follows that of the bands back to the nearer interface, and a positive one raises the electrode's effective work function.", "the_site_in_the_clean_stack_in_r²SCAN": [{"atom": "C64", "bonds_angstrom": ["Ti 2.02", "Ti 2.04", "Ti 2.05", "Ti 2.06", "Ti 2.09", "Ti 2.10"], "bader_charge": -2.28}], "electron_barrier_of_the_clean_interface_eV": {"HSE06": 0.85, "LAK": 0.69, "r²SCAN": 0.57, "PBEsol": 0.41}, "agreement_of_the_functionals": {"formation_energy": "the same sign in all, with a spread of 0.94 eV, or 63% of its mean size", "shift_of_the_barrier": "within 0.02 eV of zero in some, with a spread of 0.05 eV"}, "relaxed_structure": {"r²SCAN": {"bonds_angstrom": {"Cl277": {"Ti84": 2.31, "Ti63": 2.33, "Ti65": 2.34, "Ti72": 2.36, "Ti62": 2.4}}, "new_bonds_between_host_atoms_angstrom": {"Ti84–O106": 2.03, "Ti84–O117": 2.26, "Hf111–O135": 2.5}, "broken_bonds_angstrom": {"Ti84–Al85": 4.2}, "largest_move_of_a_host_atom_angstrom": {"within 5 Å": 1.42, "beyond": 0.43}, "near_atoms_angstrom": {"Cl277": [0.0, 0.0, 0.0], "Ti84": [0.35, 1.06, 2.02], "Ti63": [1.36, -1.39, -1.28], "Ti65": [-1.48, -1.38, -1.17], "Ti72": [-1.4, 1.51, -1.16], "Ti62": [1.45, 1.5, -1.19], "Al91": [-2.84, 0.12, 0.86], "Al83": [2.98, 0.04, 0.74], "Al85": [-0.15, -2.95, 0.87], "O98": [-1.92, 0.37, 2.47], "Al89": [0.02, 3.15, 0.59], "Ti44": [-0.08, 0.05, -3.31], "O117": [0.39, -0.24, 3.87], "O106": [1.97, 1.87, 2.95], "Hf108": [-1.41, -1.29, 3.54], "O102": [-0.27, -2.88, 2.8], "Ti81": [2.88, -2.71, 0.9]}}}, "other_minima_without_the_electronic_search": {"r²SCAN": [{"eV_higher": 0.17, "bonded_to": "three Ti, one Al and one Hf", "spin_in_the_oxide_muB": 0.1}, {"eV_higher": 0.3, "bonded_to": "four Ti and one Hf"}]}, "electrons": {"HSE06": {"oxide_edges_nearest_the_defect_in_the_clean_stack_eV": {"valence": -4.83, "conduction": 0.85}, "bader_charges": {"Cl277": -1.23, "Ti84": 1.14, "Ti63": 0.95, "Ti65": 0.97, "Ti72": 0.93, "Ti62": 0.94}, "their_changes_from_the_clean_stack": {"Ti84": 0.05, "Ti63": -0.28, "Ti65": -0.21, "Ti72": -0.25, "Ti62": -0.32}, "shift_of_the_oxide's_bands_eV_by_distance_from_that_interface": {"4 Å": 0.01, "7 Å": 0.01, "9 Å": 0.01, "12 Å": 0.01, "15 Å": 0.01}}, "LAK": {"oxide_edges_nearest_the_defect_in_the_clean_stack_eV": {"valence": -4.11, "conduction": 0.69}, "bader_charges": {"Cl277": -1.2, "Ti84": 1.19, "Ti63": 1.05, "Ti65": 1.13, "Ti72": 1.07, "Ti62": 1.06}, "their_changes_from_the_clean_stack": {"Ti84": -0.03, "Ti63": -0.33, "Ti65": -0.21, "Ti72": -0.27, "Ti62": -0.34}, "spin_on_the_near_atoms_muB": 0.43, "shift_of_the_oxide's_bands_eV_by_distance_from_that_interface": {"4 Å": 0.05, "7 Å": 0.04, "9 Å": 0.03, "12 Å": 0.02, "15 Å": 0.01}}, "r²SCAN": {"oxide_edges_nearest_the_defect_in_the_clean_stack_eV": {"valence": -4.02, "conduction": 0.57}, "bader_charges": {"Cl277": -1.2, "Ti84": 1.13, "Ti63": 0.96, "Ti65": 0.98, "Ti72": 0.95, "Ti62": 0.98}, "their_changes_from_the_clean_stack": {"Ti84": 0.03, "Ti63": -0.28, "Ti65": -0.21, "Ti72": -0.25, "Ti62": -0.28}, "spin_on_the_near_atoms_muB": 0.46, "shift_of_the_oxide's_bands_eV_by_distance_from_that_interface": {"4 Å": 0.04, "7 Å": 0.04, "9 Å": 0.03, "12 Å": 0.02, "15 Å": 0.01}}, "PBEsol": {"oxide_edges_nearest_the_defect_in_the_clean_stack_eV": {"valence": -3.56, "conduction": 0.41}, "bader_charges": {"Cl277": -1.19, "Ti84": 1.06, "Ti63": 0.84, "Ti65": 0.84, "Ti72": 0.83, "Ti62": 0.86}, "their_changes_from_the_clean_stack": {"Ti84": 0.09, "Ti63": -0.23, "Ti65": -0.19, "Ti72": -0.21, "Ti62": -0.22}, "spin_on_the_near_atoms_muB": 0.0, "shift_of_the_oxide's_bands_eV_by_distance_from_that_interface": {"4 Å": 0.02, "7 Å": 0.01, "9 Å": 0.01, "12 Å": 0.0, "15 Å": 0.0}}}, "run_times": ["search of the defect's forms with the learned potential PET-MAD (276 atoms): 376 s on 16 vCPUs (AMD EPYC).", "relaxation with r²SCAN (276 atoms): 187 s on 16 vCPUs (AMD EPYC).", "single point with r²SCAN, 3 runs (276 atoms): 1,720 to 4,573 s each on 32 vCPUs (AMD EPYC, AMD EPYC 9755).", "relaxation with r²SCAN, 6 runs (276 atoms): 981 to 4,479 s each on 32 vCPUs (AMD EPYC, AMD EPYC 9755, Intel Xeon).", "relaxations with a learned potential, and not DFT (276 atoms): 8 s on one shared H100.", "single point with r²SCAN (276 atoms): 109 s on one H200.", "single point with r²SCAN (276 atoms): 2,990 s on 60 vCPUs (AMD EPYC).", "single point with HSE06, 2 runs (276 atoms): 100 to 821 s each on one H200.", "run in the DFT code that needed a larger machine (276 atoms): 4,512 s on 32 vCPUs (Intel Xeon).", "single point with HSE06 (276 atoms): 4,079 s on 60 vCPUs (Intel Xeon).", "single point with LAK, 2 runs (276 atoms): 1,757 to 5,229 s each on 32 vCPUs (AMD EPYC, AMD EPYC 9755).", "single point with PBEsol, 2 runs (276 atoms): 1,761 to 2,007 s each on 32 vCPUs (AMD EPYC, Intel Xeon)."]}